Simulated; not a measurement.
{"series": "Ni on Ga's site in GaAs, at each charge, as a scatterer of heat", "what_changes": "the charge", "about": "These values are gathered from the members' own records, and the series may have further members that aren't given here. A pair of members is compared in the methods that have both. The methods disagree on it if two put it in opposite orders, each by more than any stated margin, and it's otherwise too close to tell if one is within that margin. Signs are counted likewise. A percentage is null where the mean size is within the margin. Agreement between methods doesn't show that they're right.", "quantities": [{"quantity": "the thermal resistivity that 1e20 defects per cm³ add at 300 K, in m K/kW", "methods_and_checks": ["Each value is from VASP's force constants in that method, our T-matrix for one defect, and phono3py's Boltzmann equation, with our own sum over the three lowest branches. HSE06 and PBEsol take part of their force constants from r²SCAN, so the three aren't independent. Scattering by free carriers is left out, and for dopants that give them the measured added resistivity is typically four times r²SCAN's. For other impurities r²SCAN's is typically off by a factor of 1.6, either way. Both missed our pass mark of 1.5. Defects nearly always lower the conductivity, so the tally of signs says little here."], "members": [{"member": "a charge of 0", "note": "It's rough in HSE06, for a reason that its own record gives.", "r²SCAN": 3.74, "HSE06": 12.2, "PBEsol": 6.15}, {"member": "a charge of −1", "r²SCAN": 21.6}]}, {"quantity": "the fall in the conductivity, as a mean over directions, at 300 K with 1e20 defects per cm³, in per cent", "methods_and_checks": ["Each value is from VASP's force constants in that method, our T-matrix for one defect, and phono3py's Boltzmann equation, with our own sum over the three lowest branches. HSE06 and PBEsol take part of their force constants from r²SCAN, so the three aren't independent. Scattering by free carriers is left out, and for dopants that give them the measured added resistivity is typically four times r²SCAN's. For other impurities r²SCAN's is typically off by a factor of 1.6, either way. Both missed our pass mark of 1.5. Defects nearly always lower the conductivity, so the tally of signs says little here."], "members": [{"member": "a charge of 0", "note": "It's rough in HSE06, for a reason that its own record gives.", "r²SCAN": 13.9, "HSE06": 36.5, "PBEsol": 18.5}, {"member": "a charge of −1", "r²SCAN": 48.3}]}, {"quantity": "the guest's mean stiffness against being moved alone, as a change in per cent from that of the atom that it replaces", "methods_and_checks": ["Each value is from VASP's force constants in that method, our T-matrix for one defect, and phono3py's Boltzmann equation, with our own sum over the three lowest branches. HSE06 and PBEsol take part of their force constants from r²SCAN, so the three aren't independent. Scattering by free carriers is left out, and for dopants that give them the measured added resistivity is typically four times r²SCAN's. For other impurities r²SCAN's is typically off by a factor of 1.6, either way. Both missed our pass mark of 1.5."], "members": [{"member": "a charge of 0", "note": "It's rough in HSE06, for a reason that its own record gives.", "r²SCAN": -6.0, "HSE06": -14.0, "PBEsol": 0.0}, {"member": "a charge of −1", "r²SCAN": -13.0}]}]}